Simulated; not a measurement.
{"formula": "VTe3", "space_group": "Cmcm", "property": "magnetocrystalline anisotropy and orbital moments", "method": {"name": "r²SCAN with spin–orbit coupling, in the projected form, by second variation, summed by tetrahedra", "program": "dft", "known_error": "On 20 ferromagnetic metals in our tests, given their measured structures and orders, it had the measured easy direction for 16 and the anisotropy constant within a factor of two for 10, but another order can reverse its sign. r²SCAN has no unique form for spins that can tilt. On 60 random magnets with small cells, in the DFT code but with smearing, older PAW data and coarser k-meshes, the spin–orbit part in its multicollinear form, which we trust less, differed from the projected form's by a median of 21%, and had the other sign for 6. In the projected form, second variation came within 10% of self-consistent runs for 56 of the 58 of those that had both."}, "notes": ["The anisotropy is for 0 K, and includes the dipolar energy. We haven't tested the orbital moments against measurements.", "An element's sites are numbered as they come in the structure.", "The remaining notes are on the crystal's structure and ground state.", "r²SCAN+rVV10 can give a metal moments that are too large, or that the real one lacks, and can choose the wrong order."], "caution": "The crystal's structure or ground state is in some doubt; see the notes after the results.", "structure": {"cell": {"a": 3.548, "b": 13.513, "c": 8.417}, "sites": [["V", "4c", 0, 0.2377, 0.25], ["Te", "4c", 0, 0.5885, 0.25], ["Te", "8f", 0, 0.1486, 0.5643]], "relaxed_in": "r²SCAN+rVV10", "starting_structure": "a calculated one from the Alexandria database"}, "values": {"anisotropy_constant_MJ_per_m3": 1.02, "anisotropy_energy_meV_per_magnetic_atom": 0.64, "easy_axis": "[0 1 −0.48]", "hard_axis": "[0 0.19 1]", "direction_is_clear_of_the_k_point_error": true, "orbital_moments_μB": {"spins along [0 1 −0.48]": {"V": 0.011, "Te1": 0.009, "Te2": 0.002}, "spins along a": {"V": 0.014, "Te1": 0.005, "Te2": 0.005}}}, "ground_state": {"method": "r²SCAN+rVV10", "program": "dft", "energy_above_hull_meV_per_atom": 162, "magnetic_order": "antiferromagnetic"}, "notes_on_the_results": {"notes": ["In the calculated order, spins are parallel out to 3.55 Å, and opposed in half of the V–V pairs at 4.58 Å. The real crystal's pattern can be another.", "Spin–orbit coupling is added to the collinear state by second variation. In r²SCAN the spin moments within atomic spheres are V ±1.10; Te1 ±0.09; Te2 ±0.13 and ±0.04 μB.", "The easiest direction is [0 1 −0.48]. Spins along a cost 0.64 meV per magnetic atom more, and along [0 0.19 1], the hardest, 1.81. The barrier between the first two is K = 1.02 MJ/m³, to within about 0.07 from the k-points and how they are summed. The order has less symmetry than the crystal, and these directions are for one of its domains.", "In meV per magnetic atom, the energy along a less that along [0 1 −0.48] is made of +0.63 from spin–orbit coupling in second variation with smearing, +0.02 from removing the smearing and +0.00 from the dipolar fields between the atoms (without a sample's shape). Half the change in each element's spin–orbit energy is V −0.01, Te +0.60. That splits what two elements cause together equally between them, and would add up to the first part if second order were exact.", "Orbital moments are means over a site's atoms, projected on orthogonalised (Löwdin) atomic orbitals, in second variation, and positive where parallel to the atom's spin.", "The dipolar part is summed over the spin density of the run without spin–orbit coupling. It leaves out each atom's field on itself, taking an atom to be all the points that lie nearest to it.", "In its projected form, r²SCAN sees the spin density only along the direction that is being tested, so a tilt of the spins away from that direction has no exchange field.", "The finest k-mesh has 3,888 points. The directions' energies are summed on it by tetrahedra, which have no smearing but converge more slowly with the k-mesh. The density, the spin and orbital moments and the elements' shares have a Gaussian smearing of 0.1 eV. The PAW data and the cutoff, of 429 eV, are the defaults of the DFT code.", "The remaining notes are on the crystal's structure and ground state.", "Another structure of this formula, one built by analogy with a form of CrTe₃, in space group P2_1/c, lies 105 meV per atom below the crystal.", "In its magnetic order, a distortion shifts atoms by up to 0.02 Å, which is averaged out in the structure that is given."]}, "run_times": {"this_property": ["r²SCAN single point (16 atoms, 144 k-points, spin-polarised): 18 s on 16 vCPUs (Intel Xeon).", "NumPy and SciPy, dipolar sum over the spin density: 4 s on 16 vCPUs (Intel Xeon).", "r²SCAN single point with force-theorem magnetic anisotropy, continued from the converged state, 2 runs (16 atoms, 144 k-points, spin-polarised): 3.0 min (1,152-point k-mesh for the non-self-consistent bands) and 8.2 min (3,888-point k-mesh for the non-self-consistent bands) on 16 vCPUs (Intel Xeon).", "Together these used 3.1 vCPU-hours."]}}